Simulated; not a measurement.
{"material": "amorphous SiO₂/largely crystalline HfO₂ with an oxide layer of Nd, at 3.6×10¹⁴ cations/cm²", "family": "thinner and thicker dipole layers between amorphous silica and largely crystalline hafnia", "design": {"dopant": "Nd", "codopant": null, "share": 50, "cations": 4}, "added_cations_1e14_per_cm2": {"Nd": 3.63}, "method": "Learned potentials made this structure. NEP89 quenched the two films, and PET-MAD relaxed them, and then, with every mass set to 25 u, melted the middle of the stack at 5000 K, held it at 3200 K for 4.5 ps, cooled it to 1400 K in 9 ps and then to 100 K, and relaxed it. r²SCAN in our DFT code at 500 eV (PAW, Γ point, dipole correction) then relaxed it for up to 12 steps, towards 0.12 eV/Å. Atoms tagged 0 stayed where the potentials put them, and those tagged 2 moved as one body. The undoped stacks' and crystalline oxides' values were calculated beforehand in our DFT code, with the same PAW files. A threshold shift is the vacuum step of a blank, which is the same stack with a layer of HfO₂, less this stack's. The learned potential is poor for open 4f shells, so it melted La in place of Nd, and only the DFT relaxation tells the two apart. There Nd is trivalent, with its 4f electrons held in the core, so their levels are left out of the gap. The blank's layer has as many cations as this one. What HSE06 adds to the blank is taken from a blank with eight. No cell was tested for whether bonds still join the silica to the hafnia.", "check_against_measurements": "At this dose the method failed its check. With La, Al and Y, mean shifts from the blank were 0.165 V off, where predicting no shift gives 0.166, though the three came out in the measured order. From the stack with no layer, which wasn't the check's zero, they were 0.05 V off. The measured values were interpolated or scaled from other doses, and the other elements and quantities are unchecked at this one. No measured shift was compared for Nd.", "limits": "There is no silicon channel, gate metal or fixed charge, and the layer was put at the interface by hand. The potentials have no explicit long-range electrostatics. PET-MAD's energies favour large dipoles more than r²SCAN's do, so it probably exaggerates differences between layers. The slab's free faces can set its gap. The melt's height is fixed by an assumed volume for each oxide, which the added thickness mostly repeats.", "note": "This is one small glass. Its step scatters from glass to glass by 0.6 to 1.2 V, depending on the layer, so only the mean of many is a prediction. A state's shares are as our DFT code divides it among the atoms, and another division would give other shares.", "caution": "Some of these results are doubtful; see the notes after them.", "zero_of_the_shifts": "The blank only adds HfO₂ to HfO₂, which should shift nothing, yet its vacuum step lies 0.21 ± 0.05 V from that of the stack with no layer, for an unknown cause. So the zero of these shifts is unsure by about that much, and those from the blank were mostly more negative than the measured ones.", "threshold_shift_of_all_cells_V": {"mean": -0.3, "standard_error": 0.073, "cells": 127, "mean_from_the_stack_with_no_layer": -0.086}, "r2SCAN": {"vacuum_step_hafnia_less_silica_eV": -1.317, "slab_gap_eV": 3.82, "highest_filled_state_shares": {"O": 0.95, "Si": 0.0, "Hf": 0.04, "Nd": 0.0}, "lowest_empty_state_shares": {"O": 0.4, "Si": 0.0, "Hf": 0.6, "Nd": 0.0}, "threshold_shift_V": 0.067, "largest_force_left_eV_per_angstrom": 0.108, "dopants": {"Nd": {"effective_coordination_number": 5.55, "oxygen_bond_angstrom": 2.419, "share_of_its_oxygens_on_Si": 0.52, "share_of_its_oxygens_on_Hf": 0.67}}, "Si_O_Si_bridges": 42, "oxygens_on_one_Si": 12, "O_O_bonds": 0}, "structure_from_the_learned_potentials": {"cell_angstrom": [10.5, 10.5, 28.0], "elements": "O O Si O O O O O O Si Si Si Si O O Si O Si O O O Si Si O O Si O O Si O O O O Si O Si Si O O Si O O O O O O O O Si O O O Si O O O O Si Si Si Si O Si Si O O O O O Si O O Hf O O Hf O Hf Hf O O O Hf Hf O O Hf O Hf O Hf O O O Hf O Hf O O O O O Hf O O O O O O O O O O O O O O O O Hf O O Hf Hf O O O Hf O O Hf Hf O O O Hf O O Hf Hf O Hf Hf Hf Nd Nd O O O Nd Nd O O O", "tags": "1100100101001000111011101110101010011110011010010110010101100001001110102121212121212111222222121111122122221112111121111112112222112222122121221111111111", "positions_angstrom": [[5.051, 2.452, 13.641], [4.368, 8.652, 9.89], [0.344, 5.976, 6.225], [9.718, 9.804, 5.414], [5.65, 4.898, 10.365], [4.152, 6.838, 7.912], [7.251, 0.693, 5.298], [10.25, 0.294, 14.771], [0.529, 8.757, 7.533], [8.698, 9.762, 10.696], [0.458, 9.596, 8.905], [3.5, 6.407, 6.485], [0.171, 5.678, 13.024], [6.832, 5.11, 6.775], [0.654, 3.058, 7.957], [5.507, 4.121, 6.644], [7.304, 10.201, 9.815], [10.181, 4.574, 15.747], [8.051, 8.96, 12.04], [6.113, 8.684, 7.918], [3.428, 0.346, 10.901], [5.361, 3.432, 9.734], [2.546, 7.615, 13.284], [4.323, 5.068, 6.028], [10.298, 5.776, 14.645], [8.081, 7.398, 12.65], [6.666, 2.491, 10.019], [5.189, 3.599, 8.152], [0.339, 2.096, 9.252], [5.562, 2.706, 5.772], [3.898, 7.497, 14.172], [8.28, 10.356, 7.502], [7.835, 5.73, 9.111], [6.818, 10.139, 8.185], [4.544, 0.043, 5.382], [2.922, 1.874, 11.075], [8.044, 2.726, 10.88], [2.946, 8.408, 11.944], [10.152, 3.024, 15.216], [5.759, 1.071, 5.935], [3.595, 9.379, 7.532], [1.725, 9.175, 9.8], [7.086, 6.68, 11.58], [9.48, 6.137, 7.155], [9.754, 0.264, 11.354], [8.721, 3.647, 7.506], [3.735, 7.748, 5.523], [9.612, 8.973, 9.606], [0.486, 8.895, 5.898], [1.464, 2.207, 10.429], [9.586, 6.792, 12.452], [1.92, 6.02, 6.703], [4.563, 8.34, 8.336], [0.082, 4.168, 12.57], [1.916, 9.595, 5.454], [4.041, 2.826, 10.439], [0.292, 7.362, 5.329], [3.072, 9.277, 10.64], [7.165, 5.45, 10.563], [8.717, 0.44, 6.03], [3.476, 9.358, 5.904], [0.119, 4.393, 5.747], [10.071, 3.192, 6.741], [3.63, 1.761, 13.987], [9.642, 1.796, 6.028], [0.574, 0.648, 8.529], [7.58, 7.32, 14.196], [3.923, 0.131, 14.004], [8.058, 4.305, 11.264], [8.234, 5.179, 7.642], [9.405, 2.454, 9.959], [5.866, 0.78, 7.531], [6.646, 5.971, 21.175], [6.866, 1.173, 15.018], [4.897, 7.084, 20.884], [6.54, 7.491, 16.078], [6.645, 4.598, 22.647], [5.037, 4.596, 18.319], [1.399, 3.307, 22.275], [6.024, 9.282, 15.277], [3.148, 4.598, 22.646], [6.524, 8.897, 17.948], [8.397, 8.557, 22.271], [6.494, 0.266, 16.795], [1.4, 9.812, 20.688], [8.061, 2.024, 16.901], [8.276, 2.363, 18.824], [9.796, 0.559, 19.009], [3.146, 5.971, 21.173], [3.146, 9.848, 22.647], [10.147, 0.724, 21.171], [10.147, 4.6, 22.648], [3.147, 2.157, 22.702], [6.647, 7.407, 22.7], [1.576, 9.871, 18.515], [1.398, 4.562, 20.691], [8.26, 5.604, 18.231], [10.108, 5.776, 19.06], [6.976, 0.759, 18.944], [7.971, 1.94, 12.286], [3.018, 3.612, 18.325], [8.395, 4.562, 20.692], [8.397, 3.307, 22.275], [4.461, 0.208, 16.789], [10.147, 2.159, 22.699], [3.146, 7.407, 22.698], [4.897, 1.836, 20.885], [10.147, 7.41, 22.699], [7.035, 3.886, 18.609], [8.301, 7.334, 17.181], [1.684, 8.604, 14.233], [8.395, 9.812, 20.687], [5.14, 2.872, 17.062], [10.415, 8.627, 18.227], [8.633, 10.075, 16.739], [3.007, 0.808, 19.072], [8.396, 7.086, 20.884], [3.696, 6.048, 18.938], [4.57, 7.749, 16.784], [9.985, 1.31, 16.394], [2.021, 9.139, 16.651], [6.458, 6.269, 19.087], [3.292, 1.832, 17.295], [6.647, 0.721, 21.174], [0.921, 4.911, 16.715], [10.116, 3.111, 18.445], [10.146, 9.85, 22.641], [1.398, 8.557, 22.271], [4.897, 9.809, 20.69], [1.398, 1.839, 20.884], [8.604, 9.318, 18.582], [1.114, 4.337, 18.582], [4.898, 4.56, 20.689], [6.648, 2.157, 22.701], [6.648, 9.848, 22.646], [4.898, 8.555, 22.273], [8.71, 4.751, 16.448], [8.397, 1.838, 20.883], [3.147, 0.721, 21.175], [3.652, 9.094, 15.468], [1.397, 7.087, 20.882], [4.714, 7.899, 18.79], [10.146, 5.972, 21.175], [4.898, 3.306, 22.273], [6.265, 0.258, 13.177], [10.456, 8.429, 15.709], [2.611, 2.053, 12.672], [1.285, 1.109, 17.22], [5.98, 5.505, 16.623], [10.428, 1.851, 12.92], [6.634, 3.443, 15.362], [1.677, 6.304, 12.873], [2.88, 2.227, 15.314], [3.011, 8.632, 19.061]]}, "structure_after_r2SCAN": {"cell_angstrom": [10.5, 10.5, 28.0], "elements": "O O Si O O O O O O Si Si Si Si O O Si O Si O O O Si Si O O Si O O Si O O O O Si O Si Si O O Si O O O O O O O O Si O O O Si O O O O Si Si Si Si O Si Si O O O O O Si O O Hf O O Hf O Hf Hf O O O Hf Hf O O Hf O Hf O Hf O O O Hf O Hf O O O O O Hf O O O O O O O O O O O O O O O O Hf O O Hf Hf O O O Hf O O Hf Hf O O O Hf O O Hf Hf O Hf Hf Hf Nd Nd O O O Nd Nd O O O", "tags": "1100100101001000111011101110101010011110011010010110010101100001001110102121212121212111222222121111122122221112111121111112112222112222122121221111111111", "positions_angstrom": [[5.193, 2.554, 13.449], [4.38, 8.663, 9.883], [0.344, 5.976, 6.225], [9.718, 9.804, 5.414], [5.669, 4.984, 10.347], [4.152, 6.838, 7.912], [7.251, 0.693, 5.298], [10.462, 0.431, 14.585], [0.529, 8.757, 7.533], [8.737, 9.85, 10.65], [0.458, 9.596, 8.905], [3.5, 6.407, 6.485], [0.287, 5.794, 12.814], [6.832, 5.11, 6.775], [0.654, 3.058, 7.957], [5.507, 4.121, 6.644], [7.314, 10.253, 9.803], [10.309, 4.724, 15.531], [8.11, 9.084, 12.017], [6.113, 8.684, 7.918], [3.456, 0.453, 10.7], [5.365, 3.513, 9.737], [2.674, 7.658, 13.182], [4.323, 5.068, 6.028], [10.407, 5.915, 14.428], [8.205, 7.501, 12.541], [6.644, 2.547, 10.068], [5.189, 3.599, 8.152], [0.313, 2.097, 9.24], [5.562, 2.706, 5.772], [4.068, 7.571, 14.008], [8.28, 10.356, 7.502], [7.858, 5.754, 9.097], [6.818, 10.139, 8.185], [4.544, 0.043, 5.382], [2.929, 1.951, 10.98], [8.055, 2.795, 10.87], [2.973, 8.641, 11.949], [10.309, 3.173, 14.999], [5.759, 1.071, 5.935], [3.595, 9.379, 7.532], [1.741, 9.175, 9.767], [7.158, 6.788, 11.52], [9.48, 6.137, 7.155], [9.829, 0.359, 11.231], [8.721, 3.647, 7.506], [3.735, 7.748, 5.523], [9.609, 8.979, 9.597], [0.486, 8.895, 5.898], [1.43, 2.242, 10.421], [9.703, 6.923, 12.248], [1.92, 6.02, 6.703], [4.563, 8.34, 8.336], [0.162, 4.289, 12.352], [1.916, 9.595, 5.454], [3.998, 2.972, 10.39], [0.292, 7.362, 5.329], [3.095, 9.37, 10.574], [7.186, 5.52, 10.549], [8.717, 0.44, 6.03], [3.476, 9.358, 5.904], [0.119, 4.393, 5.747], [10.071, 3.192, 6.741], [3.772, 1.881, 13.831], [9.642, 1.796, 6.028], [0.574, 0.648, 8.529], [7.761, 7.39, 14.094], [4.068, 0.253, 13.858], [8.049, 4.368, 11.273], [8.234, 5.179, 7.642], [9.384, 2.528, 9.913], [5.866, 0.78, 7.531], [6.83, 6.189, 20.967], [7.008, 1.351, 14.901], [5.081, 7.302, 20.676], [6.699, 7.64, 15.905], [6.828, 4.816, 22.439], [5.21, 4.773, 18.119], [1.582, 3.525, 22.067], [6.198, 9.426, 15.082], [3.332, 4.816, 22.438], [6.698, 9.071, 17.765], [8.581, 8.776, 22.063], [6.618, 0.454, 16.639], [1.584, 10.031, 20.48], [8.268, 2.232, 16.702], [8.478, 2.562, 18.61], [9.96, 0.78, 18.797], [3.33, 6.189, 20.965], [3.33, 10.066, 22.439], [10.331, 0.942, 20.963], [10.331, 4.819, 22.44], [3.331, 2.375, 22.494], [6.831, 7.625, 22.492], [1.752, 10.067, 18.325], [1.582, 4.78, 20.483], [8.451, 5.784, 18.038], [10.298, 6.0, 18.848], [7.168, 0.947, 18.74], [8.081, 1.994, 12.265], [3.201, 3.815, 18.09], [8.579, 4.78, 20.484], [8.581, 3.525, 22.067], [4.598, 0.338, 16.603], [10.331, 2.377, 22.491], [3.33, 7.625, 22.49], [5.081, 2.054, 20.677], [10.331, 7.628, 22.491], [7.209, 4.073, 18.422], [8.488, 7.501, 16.981], [1.813, 8.563, 14.199], [8.579, 10.03, 20.479], [5.354, 2.982, 16.917], [10.574, 8.835, 18.052], [8.806, 10.256, 16.538], [3.184, 1.008, 18.883], [8.58, 7.305, 20.676], [3.873, 6.238, 18.752], [4.727, 7.913, 16.611], [10.164, 1.469, 16.186], [2.157, 9.31, 16.493], [6.648, 6.47, 18.876], [3.475, 2.005, 17.111], [6.83, 0.94, 20.967], [1.055, 5.073, 16.489], [10.317, 3.338, 18.285], [10.33, 10.068, 22.433], [1.582, 8.776, 22.063], [5.08, 10.027, 20.482], [1.582, 2.057, 20.676], [8.762, 9.53, 18.393], [1.308, 4.571, 18.364], [5.082, 4.778, 20.481], [6.832, 2.375, 22.493], [6.831, 10.066, 22.438], [5.081, 8.773, 22.066], [8.843, 4.89, 16.246], [8.58, 2.056, 20.676], [3.33, 0.94, 20.967], [3.77, 9.189, 15.299], [1.58, 7.305, 20.675], [4.889, 8.101, 18.61], [10.33, 6.191, 20.967], [5.082, 3.524, 22.065], [6.38, 0.371, 13.111], [10.571, 8.61, 15.618], [2.66, 2.105, 12.584], [1.461, 1.296, 17.024], [6.118, 5.648, 16.416], [10.526, 1.994, 12.76], [6.776, 3.59, 15.231], [1.816, 6.374, 12.668], [3.074, 2.409, 15.158], [3.19, 8.828, 18.881]]}, "notes_on_the_results": {"known_limit": "Where our DFT code holds a lanthanide's 4f shell in the core, it uses pslibrary's PAW files with an added f projector. That projector was set by agreement with VASP, so a repeat in VASP isn't wholly independent. "}, "run_times": ["melt and quench of 2 cells with the learned potential PET-MAD, 64 runs (154 atoms): 2,499 to 5,071 s each on 4 vCPUs (AMD EPYC, Intel Xeon).", "r²SCAN relaxation in our DFT code, 127 runs (154 atoms): 107 to 627 s each on 16 vCPUs (AMD EPYC, Intel Xeon).", "HSE06 single point in our DFT code, 4 runs (154 atoms): 523 to 857 s each on 16 vCPUs (AMD EPYC, Intel Xeon)."]}